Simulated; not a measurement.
{"formula": "Y2MgSe4", "space_group": "Fd-3m", "property": "point defect", "of": {"defect": "interstitial Mg"}, "method": {"name": "r²SCAN+rVV10 supercell at one k-point, searched from several starting structures in PBEsol, corrected for its size, and set against HSE06's band edges", "program": "VASP 6.6.1, with our DFT code for the band edges and the permittivity, and pydefect 0.10.1 for the correction", "known_error": "This sort of defect wasn't checked systematically, but donors' levels deeper than 0.1 eV were 0.4 eV from measured ones on average, and anion vacancies' 0.6 eV; formation energies were 0.5 eV off for Schottky and Frenkel pairs, nearly all in halides, and a like calculation of neutral oxygen vacancies was 0.8 eV off."}, "notes": ["Charges from +2 to 0 were calculated, in a supercell of 56 atoms whose images lie 11.6 Å apart. There, at one mean-value k-point, away from Γ, VASP relaxed nine defect structures with PBEsol, and then, with r²SCAN+rVV10, the best at each charge that the defect held. A relaxation stops, often at its first step in the second functional, once it is predicted to gain under 4 meV more in the first or 8 meV in the second, and that gain is counted. One that runs out of steps may have up to 50 meV left. The size correction (after Kumagai and Oba) uses a static permittivity of 12.1.", "Only its likeliest places were calculated, so a lower one may have been missed. Only the nearest neighbours are listed, so longer bonds may be left out.", "The remaining notes are on the crystal's structure and ground state.", "The gap in r²SCAN+rVV10 is typically 20 to 30% too narrow, by our tests."], "caution": "Some of these results are doubtful; see the notes after them.", "values": {"host_band_gap_eV": 2.17, "stable_charges": [2, 1, 0], "further_charges_may_be_stable": true, "transition_levels": [{"charges": "+2/+1", "above_valence_band_eV": 2.03, "below_conduction_band_eV": 0.14, "kind": "shallow donor"}, {"charges": "+1/0", "above_valence_band_eV": 2.13, "below_conduction_band_eV": 0.04, "kind": "shallow donor"}], "formation_energy_with_fermi_level_at_valence_band_top_eV": {"+2": -2.73, "+1": -0.7, "0": 1.43}, "formation_energy_with_fermi_level_in_mid_gap_eV": -0.56, "growth_for_these_energies": {"favours_the_defect": "most", "chemical_potentials_from_elements_at_0_K_eV": {"Mg": -0.62}, "in_equilibrium_with": ["the phases into which the crystal would decompose, in its place", "solid MgSe from the Materials Project", "solid Y₂Se₃ from the Materials Project", "solid Y₃Se₄ (structure by analogy)"]}, "opposite_growth": {"chemical_potentials_from_elements_at_0_K_eV": {"Mg": -2.71}, "in_equilibrium_with": ["the phases into which the crystal would decompose, in its place", "solid MgSe from the Materials Project", "solid Y₂Se₃ from the Materials Project", "solid Y₈Se₁₅ (structure by analogy)"], "adds_to_formation_energy_eV": 2.09}}, "structure": {"origin_choice": 2, "cell": {"a": 11.588}, "sites": [["Y", "16c", 0, 0, 0], ["Mg", "8b", 0.375, 0.375, 0.375], ["Se", "32e", 0.2459, 0.2459, 0.2459]], "relaxed_in": "r²SCAN+rVV10", "starting_structure": "a calculated one from the Materials Project"}, "ground_state": {"method": "r²SCAN+rVV10", "program": "our DFT code", "energy_above_hull_meV_per_atom": 7, "magnetic_order": "none"}, "notes_on_the_results": {"notes": ["Aligned by the mean electrostatic potential, HSE06's valence-band top lies 0.29 eV below r²SCAN+rVV10's, and its conduction-band bottom 0.11 eV above r²SCAN+rVV10's, whose gap is 1.77 eV with the supercell's settings. Unless it is said below, a deep level stays put while those edges move, so its depth changes by that edge's shift.", "The level (+2/+1) is shallow: no deeper state of its electron was found by a search that began in PBEsol, and a hydrogen-like model with a calculated band mass of 0.39 free-electron masses binds it by roughly 0.14 eV. The level (+1/0) is shallow: no deeper state of its electron was found by a search that began in PBEsol, and a hydrogen-like model with a calculated band mass of 0.39 free-electron masses binds it by roughly 0.036 eV.", "At a charge of +2, it has 6 Se at 2.61 to 3.16 Å, and one Mg atom has moved 2.1 Å away from it.", "At a charge of 0 it or the atoms near it can rearrange, but the best such structure that was found misses being stable by 0.36 eV where it comes nearest: it has 6 Se at 2.82 Å and 2 Mg at 2.89 Å.", "These energies put the crystal 7 meV per atom above its competing phases of other formulas, which is within the functional's error, so it is taken as level with them, which narrows the chemical potentials' range or fixes them. From its element at 0 K, whatever else that would form, it costs 0.62 eV less.", "No run was made at a negative charge, since the search stops where PBEsol shows no level of the defect's own for more electrons, so such a state isn't ruled out.", "With the Fermi level less than 1.36 eV above the valence-band top its energy is below zero, so it would form until it had pushed the Fermi level back."]}, "run_times": {"this_property": ["Our DFT code, r²SCAN single point, 2 runs (14 atoms): 11 s (3×3×3 k-mesh) and 12 s (5×5×5 k-mesh) on 4 vCPUs (AMD EPYC).", "Our DFT code, r²SCAN single point with band energies, 3 runs (14 atoms): from 8 s (3×3×3 k-mesh, bands at 2 k-points) to 14 s (3×3×3 k-mesh, bands at 22 k-points) on 4 vCPUs (AMD EPYC), summing to 35 s.", "Our DFT code, HSE06 single point (14 atoms, 3×3×3 k-mesh): 29 s on 16 vCPUs (AMD EPYC).", "Our DFT code, r²SCAN DFPT Γ-point phonons, permittivity and Born charges with their ground state (14 atoms, 4×4×4 k-mesh, further k-points of its own for the field's response): 64 s on 16 vCPUs (AMD EPYC).", "pydefect, finite-size charge corrections, 8 runs: 2 s each on 4 vCPUs (AMD EPYC), summing to 16 s.", "Its runs, timed or not, include those on the perfect crystal, and any on an element, but not those behind its hull of competing phases."]}}